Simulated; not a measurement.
{"formula": "NpI2Br", "space_group": "C2/m", "property": "a calculation that gave no result", "of": {"calculation": "a vacancy", "settings": {"element": "Np"}}, "method": {"name": "a vacancy, for the crystal as relaxed in r²SCAN+rVV10", "program": "dft"}, "notes": ["The remaining notes are on the crystal's structure and ground state.", "A partly filled 5f shell has several states in r²SCAN, and a calculation can end in one that is up to 0.1 eV per atom above the lowest, with another gap and another ranking of the magnetic orders.", "The ground state's moments on neptunium are the spins alone, without the orbital moments that spin–orbit coupling brings. The real moments on neptunium, and their order, may be quite different, or they may vanish.", "r²SCAN puts the filled 5f levels of neptunium too high and the empty ones too low, so the real gap may be much wider than r²SCAN's, as it was by 1.5 to 2 eV in our tests of three dioxides.", "With spin–orbit coupling a gap in r²SCAN+rVV10 is usually too narrow, so it needn't be nearer the real one than the gap without.", "r²SCAN+rVV10 can choose the wrong magnetic order, or give one to a crystal that really has none."], "caution": "The crystal's structure or ground state is in some doubt; see the notes after the results.", "structure": {"cell": {"a": 7.254, "b": 12.9, "c": 4.515, "beta": 127.38}, "sites": [["Np", "2a", 0, 0, 0], ["I", "4h", 0, 0.1664, 0.5], ["Br", "2d", 0, 0.5, 0.5]], "relaxed_in": "r²SCAN+rVV10", "starting_structure": "a calculated one from the Alexandria database"}, "ground_state": {"method": "r²SCAN+rVV10", "program": "dft", "energy_above_hull_meV_per_atom": 63, "magnetic_order": "ferromagnetic", "kind_of_order_is_decided_in_this_method": false}, "notes_on_the_results": {"notes": ["It was stopped before it finished.", "The remaining notes are on the crystal's structure and ground state.", "The crystal's relaxation began in space group P-1 with 4 atoms in the primitive cell, and ended within 0.03 Å of the higher symmetry of space group C2/m.", "The magnetic order is undecided, since the lowest states are too close to rank with confidence.", "The gap depends on the order: in r²SCAN+rVV10 and on the same k-points, another state, with opposed spins and no net moment, has a gap that is 0.11 eV wider."]}, "run_times": {"this_calculation": ["The learned potential PET-OMat, relaxations of a supercell with a vacancy (59 atoms, 1 defect position): 39 s on 16 vCPUs (AMD EPYC).", "r²SCAN+rVV10 relaxation in a fixed cell, with its SCF unconverged, 10 runs (59 atoms, 4 k-points, spin-polarised): 24 to 65 min each on 16 vCPUs (Intel Xeon), summing to 7.2 h.", "r²SCAN+rVV10 single point, 2 runs (4 atoms, spin-polarised): 7.5 min (60 k-points) and 10 min (120 k-points) on 4 vCPUs (Intel Xeon).", "r²SCAN+rVV10 single point, 2 runs (59 atoms, 4 k-points, spin-polarised): 42 to 86 min each on 32 vCPUs.", "r²SCAN+rVV10 relaxation in a fixed cell (59 atoms, 4 k-points, spin-polarised, 5 steps): 2.4 h on 32 vCPUs (Intel Xeon).", "r²SCAN+rVV10 single point, with its SCF unconverged, 2 runs (59 atoms, 4 k-points, spin-polarised): 28 to 31 min each on 16 vCPUs (Intel Xeon).", "r²SCAN+rVV10 relaxation in a fixed cell, unfinished, 7 runs (59 atoms, 4 k-points, spin-polarised): 5.0 h each on 32 vCPUs (Intel Xeon), summing to 35 h.", "Together these used 1399 vCPU-hours."]}}